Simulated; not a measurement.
{"formula": "Ta2CoRhSn2", "space_group": "Pm", "property": "orbital make-up of the electronic states", "method": {"name": "r²SCAN, with Löwdin's projections of the states", "program": "our DFT code", "known_error": "In our tests on 61 crystals, our DFT code and VASP agreed within 0.05 eV on a centre and 1 point on a share nine times in ten, but another choice of orbitals often changes a share by 10 to 60% of itself, and typically moves a centre by 0.1 eV, or by 0.3 for an early metal's d and 0.7 for a metal's p."}, "notes": ["Our DFT code projects the states on free atoms' orbitals, made orthogonal by Löwdin's method, and our own script averages over energy, so counts and shares are approximate.", "A shell's centre is the mean energy of the middle 80% of its filled states, over all its element's atoms, and its marks are the means around their 10% and 90% points. Its count includes its share of the bonds, so a formally empty shell has one too.", "Energies are from the valence-band top, and states are counted down to −12 eV, or −17 for Ta 5d, Sn 5s and Sn 5p. A shell may have gaps between its marks, so its centre is a mean and needn't be a level. Weight in a distant band can pull a mark far out, and the centre too.", "The shares of the highest filled and the lowest empty state are means over any states that are degenerate with them. Those within 0.3 eV can differ, since a flatter band nearby can outweigh that state.", "The rest of the states lies in shells that aren't named, such as most elements' outer s, or in no orbital, as between the atoms. Most metals' empty p shells aren't projected on, so their neighbours' counts and shares take in part of that weight.", "These states are calculated without spin–orbit coupling, which would split Sn 5p and Ta 5d.", "The remaining notes are on the crystal's structure and ground state.", "r²SCAN puts the magnetic metals Cr, Fe and Co too low in energy beside many of their compounds, so one that has been made can seem unstable, most of all where that element is among its competing phases.", "In an intermetallic compound, boride, carbide or silicide of a transition metal, the gap in r²SCAN can be too wide as well as too narrow."], "values": {"filled_shells": {"Ta 5d": {"electrons_per_atom": 3.9, "centre_eV": -2.02, "lower_mark_eV": -5.1, "upper_mark_eV": -0.4}, "Co 3d": {"electrons_per_atom": 8.0, "centre_eV": -1.62, "lower_mark_eV": -2.9, "upper_mark_eV": -0.6}, "Rh 4d": {"electrons_per_atom": 8.3, "centre_eV": -3.03, "lower_mark_eV": -4.4, "upper_mark_eV": -1.4}, "Sn 5s": {"electrons_per_atom": 1.3, "centre_eV": -7.84, "lower_mark_eV": -9.1, "upper_mark_eV": -3.8}, "Sn 5p": {"electrons_per_atom": 3.0, "centre_eV": -2.84, "lower_mark_eV": -5.0, "upper_mark_eV": -0.5}}, "shares_within_0.3_eV_of_the_valence_band_top_percent": {"Ta 5d": 44, "Co 3d": 26, "Sn 5p": 18, "Rh 4d": 6, "the rest": 5}, "shares_within_0.3_eV_of_the_conduction_band_bottom_percent": {"Ta 5d": 40, "Co 3d": 35, "Sn 5p": 13, "Rh 4d": 10, "the rest": 2}, "shares_of_the_highest_filled_state_percent": {"Ta 5d": 51, "Co 3d": 27, "Sn 5p": 12, "Rh 4d": 5, "the rest": 5}, "shares_of_the_lowest_empty_state_percent": {"Co 3d": 41, "Ta 5d": 34, "Sn 5p": 13, "Rh 4d": 11, "the rest": 1}}, "structure": {"cell": {"a": 7.407, "b": 4.268, "c": 14.169, "beta": 99.88}, "sites": [["Ta", "1a", 0, 0, 0], ["Ta", "1a", 0.2425, 0, 0.7491], ["Ta", "1a", 0.4902, 0, 0.4899], ["Ta", "1a", 0.7513, 0, 0.2491], ["Ta", "1b", 0.2383, 0.5, 0.2479], ["Ta", "1b", 0.4856, 0.5, 0.9959], ["Ta", "1b", 0.7419, 0.5, 0.7458], ["Ta", "1b", 0.9914, 0.5, 0.4894], ["Co", "1a", 0.0569, 0, 0.186], ["Co", "1a", 0.3029, 0, 0.9352], ["Co", "1a", 0.8063, 0, 0.4297], ["Co", "1b", 0.3028, 0.5, 0.4293], ["Rh", "1a", 0.5539, 0, 0.6821], ["Rh", "1b", 0.0544, 0.5, 0.683], ["Rh", "1b", 0.5564, 0.5, 0.1849], ["Rh", "1b", 0.8062, 0.5, 0.9353], ["Sn", "1a", 0.1195, 0, 0.3706], ["Sn", "1a", 0.3615, 0, 0.121], ["Sn", "1a", 0.6101, 0, 0.8736], ["Sn", "1a", 0.8652, 0, 0.6127], ["Sn", "1b", 0.1241, 0.5, 0.874], ["Sn", "1b", 0.3636, 0.5, 0.6129], ["Sn", "1b", 0.6185, 0.5, 0.3742], ["Sn", "1b", 0.8763, 0.5, 0.125]], "relaxed_in": "r²SCAN", "starting_structure": "a calculated one from the Open Quantum Materials Database"}, "ground_state": {"method": "r²SCAN", "program": "our DFT code", "energy_above_hull_meV_per_atom": 14, "magnetic_order": "none"}, "run_times": {"this_property": ["Our DFT code, r²SCAN single point with density of states (24 atoms, 72 k-points, 416-point k-mesh for the density of states): 3.7 min on 16 vCPUs (AMD EPYC)."]}}